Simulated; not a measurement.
{"formula": "C18H15N5O", "space_group": "P-1", "property": "band gap", "method": {"name": "HSE06, without phonons or spin–orbit coupling, but for the values that name the coupling", "program": "dft", "known_error": ""}, "notes": ["HSE06's band edges were sought on its k-mesh, at points where the ground state's bands lie at or near their edges, and where its own levels pointed to a narrower gap. So a place that symmetry doesn't fix is usually taken from those bands, and is only rough.", "Coordinates of k are in the reciprocal axes of the conventional cell."], "caution": "The crystal's structure or ground state is in some doubt; see the notes after the results.", "values": {"band_gap_eV": 3.35, "gap_type": "indirect", "valence_top_at": "zone-boundary point k = (0.5, 0, 0)", "conduction_bottom_at": "zone-boundary point k = (−0.5, 0.5, 0.5)", "least_direct_gap_eV": 3.4, "least_direct_gap_at": "near k = (0.48, 0.36, −0.37)", "band_gap_with_spin_orbit_eV": 3.35}, "structure": {"cell": {"a": 7.566, "b": 9.452, "c": 11.349, "alpha": 105.14, "beta": 103.2, "gamma": 100.52}, "sites": [["C", "2i", 0.025, 0.3108, 0.3471], ["C", "2i", 0.0919, 0.4674, 0.3929], ["C", "2i", 0.1061, 0.5047, 0.7793], ["C", "2i", 0.1148, 0.7561, 0.7693], ["C", "2i", 0.1403, 0.8802, 0.1979], ["C", "2i", 0.1346, 0.8884, 0.0773], ["C", "2i", 0.181, 0.6596, 0.8336], ["C", "2i", 0.1977, 0.919, 0.8186], ["C", "2i", 0.2636, 0.0058, 0.0643], ["C", "2i", 0.2721, 0.023, 0.9417], ["C", "2i", 0.3331, 0.1421, 0.8119], ["C", "2i", 0.3831, 0.0935, 0.2933], ["C", "2i", 0.357, 0.2469, 0.6333], ["C", "2i", 0.3866, 0.1122, 0.1769], ["C", "2i", 0.405, 0.4892, 0.199], ["C", "2i", 0.4072, 0.2602, 0.7629], ["C", "2i", 0.4299, 0.3687, 0.5965], ["C", "2i", 0.4675, 0.6044, 0.1524], ["H", "2i", 0.0419, 0.7901, 0.2103], ["H", "2i", 0.0291, 0.8055, 0.9951], ["H", "2i", 0.0803, 0.2415, 0.4011], ["H", "2i", 0.123, 0.7559, 0.4329], ["H", "2i", 0.1587, 0.4282, 0.8266], ["H", "2i", 0.2013, 0.522, 0.4829], ["H", "2i", 0.2293, 0.9141, 0.4318], ["H", "2i", 0.211, 0.9491, 0.6405], ["H", "2i", 0.2937, 0.7055, 0.9224], ["H", "2i", 0.2603, 0.1454, 0.5624], ["H", "2i", 0.3119, 0.3821, 0.1335], ["H", "2i", 0.3947, 0.3617, 0.4965], ["H", "2i", 0.4239, 0.5894, 0.0513], ["H", "2i", 0.4836, 0.1716, 0.3809], ["H", "2i", 0.4859, 0.2076, 0.1732], ["O", "2i", 0.1843, 0.8613, 0.4884], ["N", "2i", 0.0279, 0.5597, 0.3325], ["N", "2i", 0.2629, 0.9791, 0.3051], ["N", "2i", 0.2338, 0.9987, 0.7385], ["N", "2i", 0.3559, 0.1603, 0.935], ["N", "2i", 0.4559, 0.4997, 0.3225]], "relaxed_in": "r²SCAN+rVV10", "starting_structure": "a measured one from the Crystallography Open Database"}, "ground_state": {"method": "r²SCAN+rVV10", "program": "dft", "energy_above_hull_meV_per_atom": 200, "band_gap_eV": 2.71, "magnetic_order": "none"}, "notes_on_the_results": {"notes": ["Spin–orbit coupling doesn't change the gap in r²SCAN on this structure, and so is taken not to change HSE06's.", "The remaining notes are on the crystal's structure and ground state.", "Its volume ends 8% smaller and its cell's a ends 7% shorter than in the measured structure from which it began. The calculation leaves out thermal and zero-point expansion."]}, "run_times": {"this_property": ["HSE06 single point with band energies (78 atoms, 12 k-points, bands at 7 k-points): 90 s on 32 vCPUs (Intel Xeon).", "r²SCAN single point, 2 runs (78 atoms): 17 s (18 k-points) and 39 s (60 k-points) on 16 vCPUs (Intel Xeon).", "r²SCAN single point with band energies, 2 runs (78 atoms, 18 k-points): 40 s (bands at 87 k-points) and 75 s (bands at 76 k-points) on 16 vCPUs.", "r²SCAN+SOC single point with band energies (78 atoms, 18 k-points, with a search for the band edges over many further k-points): 85 s on 16 vCPUs (Intel Xeon).", "Together these used 1.9 vCPU-hours.", "Of these, the runs added for a study of the band edges with spin–orbit coupling (methods run: r²SCAN, r²SCAN+SOC) used 68 vCPU-minutes.", "A calculation may also rest on runs that weren't added for it."]}}